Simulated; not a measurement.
{"formula": "BaSr2Mg", "space_group": "P4mm", "property": "relaxed structure and formation energy", "method": {"name": "r²SCAN", "program": "dft", "known_error": "On alloys and other crystals with few anions or none in our tests, it missed measured formation enthalpies by 0.05 eV per atom and volumes by 1.5% on average. Its competing phases and elements may have used any of our builds. Put on one zero, their energies agreed within 0.13 meV per atom in nine of ten, but about one magnetic run in fifty ended in another state."}, "notes": ["A learned potential took the relaxation's first steps, and DFT finished it. No distortion of lower symmetry was looked for, except any that an order of spins or orbitals brings, so the crystal may be unstable against one.", "The states at the Fermi level are averaged over about 0.1 eV.", "A label such as Sr1 counts that element's sites, in the structure's order."], "values": {"formation_energy_eV_per_atom": null, "cohesive_energy_eV_per_atom": 1.86, "band_gap_eV": 0.0, "states_at_fermi_level_per_eV_per_atom": 0.82, "unenhanced_sommerfeld_coefficient_mJ_per_K2_per_mol_of_atoms": 1.93, "density_g_per_cm3": 2.82, "volume_Å3_per_atom": 49.59, "magnetic_order": "ferrimagnetic", "kind_of_order_is_decided_in_this_method": false, "net_moment_μB_per_formula_unit": 0.16, "dimensions_of_bonding": 3, "is_polar": true, "nearest_neighbours_Å": {"Sr–Mg": 3.62, "Ba–Mg": 3.77, "Sr–Sr": 4.33}, "neighbours": {"Ba": "4 Mg at 3.77 Å, 5 Sr (1 at 4.13 and 4 at 4.53 Å) and 4 Ba at 4.33 Å", "Sr1": "4 Mg at 3.62 Å, 1 Ba at 4.13 Å and 8 Sr (4 at 4.33 and 4 at 4.36 Å)", "Sr2": "8 Sr (4 at 4.33 and 4 at 4.36 Å) and 4 Ba at 4.53 Å", "Mg": "4 Sr at 3.62 Å and 4 Ba at 3.77 Å"}, "energy_above_hull_meV_per_atom": null}, "structure": {"cell": {"a": 4.331, "c": 10.576}, "sites": [["Ba", "1a", 0, 0, 0], ["Sr", "1a", 0, 0, 0.3901], ["Sr", "1b", 0.5, 0.5, 0.6839], ["Mg", "1b", 0.5, 0.5, 0.2082]], "relaxed_in": "r²SCAN", "before_relaxation": {"source": "a calculated one from the Alexandria database", "space_group": "P4mm", "cell": {"a": 4.288, "c": 10.521}, "sites": [["Ba", "1a", 0, 0, 0], ["Sr", "1a", 0, 0, 0.3994], ["Sr", "1b", 0.5, 0.5, 0.6875], ["Mg", "1b", 0.5, 0.5, 0.2111]]}}, "notes_on_the_results": {"notes": ["The energy above the hull has no value, since the competing phases weren't searched for spins that no one atom holds, which could lower them too. Nor were the elements, so the formation energy, which such spins could change by much of its size, has no value either.", "The magnetic order is undecided, since the lowest states are too close to rank with confidence. The spin density's absolute value adds up to 1.46 μB per formula unit, and the moments within atomic spheres, without their signs, to 0.08. Before it's relaxed, this state lies 8.6 meV per atom below the one without spin. DFT often gives a metal weak moments that the real one lacks, so this one's may not be real.", "The lowest antiferromagnetic state lies 0.1 meV per atom above this one, with the full k-points and before either is relaxed."]}, "run_times": {"relaxation_and_ground_state": ["The learned potential PET-MAD, first guess at the structure, which DFT may not use (4 atoms): 10 s on 4 vCPUs (AMD EPYC).", "r²SCAN single point, 3 runs (4 atoms): from 7 s (192 k-points, light settings) to 19 s (192 k-points, spin-polarised, light settings) on 4 vCPUs, summing to 45 s.", "r²SCAN relaxation (4 atoms, 196 k-points, 5 steps): 16 s on 4 vCPUs (Intel Xeon).", "r²SCAN relaxation (4 atoms, 1,152 k-points, 5 steps): 16 s on 16 vCPUs (AMD EPYC).", "r²SCAN single point, 18 runs: from 12 s (4 atoms, 128 k-points, light settings) to 11 min (8 atoms, 576 k-points, spin-polarised) on 4 vCPUs (Intel Xeon), summing to 37 min.", "r²SCAN relaxation (4 atoms, 1,152 k-points, spin-polarised, 5 steps): 11 min on 4 vCPUs (Intel Xeon).", "r²SCAN single point with band energies (4 atoms, 1,152 k-points, bands at 115 k-points, spin-polarised): 2.5 min on 4 vCPUs (Intel Xeon).", "Together these used 3.5 vCPU-hours."]}}